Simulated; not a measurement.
{"formula": "Ba4Ag4Si2Te9", "space_group": "Pbam", "property": "pair of antisites", "of": {"defect": "Ag and Te on each other's sites", "charge": 0}, "method": {"name": "r²SCAN+rVV10 supercell, relaxed in a fixed cell", "program": "dft", "known_error": "It wasn't checked against measurement; in our tests larger cells changed it by up to 0.52 eV, and may change it by more where the two atoms aren't neighbours or leave their sites."}, "notes": ["Two nearby atoms of unlike elements, from among Ag, Ba, Si and Te, were exchanged in a supercell of 76 atoms that repeats every 13.4 Å, and all atoms were relaxed in the fixed cell.", "Only the neutral defect was calculated, though in a crystal with a gap a charged one may cost less.", "An element's sites are numbered in the order in which the structure lists them.", "The values leave out spin–orbit coupling.", "The remaining notes are on the crystal's structure and ground state.", "r²SCAN+rVV10 puts Cu's and Ag's filled d levels too high, so such a compound's gap is typically 0.6 to 1.1 eV too narrow, and can close."], "structure": {"cell": {"a": 8.658, "b": 13.598, "c": 10.249}, "sites": [["Ag", "4e", 0, 0, 0.1386], ["Ag", "4g", 0.2333, 0.1212, 0], ["Ba", "8i", 0.1186, 0.3246, 0.2407], ["Si", "4h", 0.078, 0.07, 0.5], ["Te", "2c", 0, 0.5, 0], ["Te", "4g", 0.0835, 0.8129, 0], ["Te", "4h", 0.0979, 0.785, 0.5], ["Te", "8i", 0.2448, 0.0632, 0.298]], "relaxed_in": "r²SCAN+rVV10", "starting_structure": "a calculated one from the Open Quantum Materials Database"}, "values": {"energy_to_exchange_two_nearby_atoms_eV": 2.15}, "ground_state": {"method": "r²SCAN+rVV10", "program": "dft", "energy_above_hull_meV_per_atom": 0, "magnetic_order": "none"}, "notes_on_the_results": {"notes": ["The cheapest pair that stays exchanged is Ag2–Te4 (3.16 Å), whose exchange takes 2.15 eV.", "The mean distance to the atoms that were nearest to each site goes from 3.00 to 3.17 Å with Te on Ag2's site (3 Ag and 4 Te, which end at 2.60 to 3.70 Å) and from 2.67 to 2.64 Å with Ag on Te4's site (1 Ag and 1 Si, which end at 2.35 to 2.94 Å). Those atoms are each site's nearest before the swap, and needn't be so afterwards. The only distance that shortens by 0.4 Å or more, to under 3.6 Å, is Ag–Te, from 3.16 to 2.60 Å. One Te atom moves by 0.7 Å.", "The crystal's gap in r²SCAN+rVV10 is 0.62 eV, and the swap leaves no level deep in it, and no free electrons or holes.", "A learned potential (PET-OMat) gave DFT its first guesses, and found no other low minimum by pushing the atoms around this pair, leaving aside any in which it goes back. Also relaxed: Ag1–Ba (4.21 Å), 0.57 eV higher; Ag1–Ba (4.65 Å), 0.61 eV higher; Ag2–Si (5.34 Å), 0.64 eV higher; Ag2–Ba (4.21 Å), 0.66 eV higher; Ag1–Te4 (2.81 Å), 0.66 eV higher; Ag1–Si (3.88 Å), 0.92 eV higher; Ag2–Te1 (5.53 Å), 0.94 eV higher; Ag2–Te2 (4.39 Å), 1.20 eV higher; Ag1–Te2 (5.76 Å), 1.91 eV higher; Ba–Te4 (3.50 Å), 2.17 eV higher; Ba–Te4 (3.76 Å), 2.92 eV higher. Ag2–Te1 (2.84 Å), Ag1–Te2 (3.00 Å), Ag2–Te2 (3.05 Å), Ag2–Te2 (2.89 Å), Ag2–Ba (3.84 Å), Ba–Te2 (3.56 Å), Ba–Te4 (3.63 Å), Ba–Te2 (3.57 Å), Ba–Te3 (3.58 Å), Ba–Te3 (3.66 Å), Ba–Te4 (5.93 Å), Ba–Te4 (5.85 Å) and Ba–Te2 (6.56 Å) don't count, since on relaxing one of the two atoms goes back to its own site, or to another site of its element, or a like atom takes the site that it left. But the exchange of Ag2–Te1 (2.84 Å) then leaves another defect, with an atom of Ag 2.2 Å from the nearest Ag site. That takes only about 0.4 eV, on the relaxation's k-points and with no further check, so the crystal may disorder more easily than its swap suggests. Further pairs were relaxed only with that potential, which puts Ag1–Te1 (4.56 Å), Ag2–Te3 (5.78 Å), Ag2–Te3 (6.01 Å) and 22 more higher, though it can misrank them, but can't rule out Ba–Te4 (6.51 Å) and Ba–Te3 (7.44 Å)."]}, "run_times": {"this_property": ["The learned potential PET-OMat, relaxations of a supercell with an antisite pair, 2 runs (76 atoms): 1.8 min (19 defect positions) and 2.6 min (33 defect positions) on 16 vCPUs.", "r²SCAN+rVV10 relaxation in a fixed cell, 29 runs (76 atoms, 4 k-points): from 32 s (5 steps) to 5.0 min (24 steps) on 16 vCPUs, summing to 70 min.", "r²SCAN+rVV10 single point, 55 runs: from 30 s (38 atoms, 54 k-points) to 2.6 min (76 atoms, 3×3×3 k-mesh) on 16 vCPUs, summing to 53 min.", "r²SCAN+rVV10 single point (38 atoms, 8 k-points): 25 s on 4 vCPUs (AMD EPYC).", "Together these used 34 vCPU-hours.", "Its runs, timed or not, include those on the perfect crystal."]}}